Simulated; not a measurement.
{"formula": "LaZrGe3", "space_group": "P6_3/mmc", "property": "plasma frequency and Fermi velocity", "method": {"name": "r²SCAN", "program": "The DFT code and BoltzTraP2 26.3.1", "known_error": "In our tests on 28 metals, its plasma frequencies missed the measured ones by 13% in the median and were mostly too high, most of all in the magnets Fe and FeSn, at 1.7 and 2.6 times the measured."}, "notes": ["BoltzTraP2 interpolated the bands from 3388 irreducible k-points. The sums over the Fermi surface are at 300 K, without spin–orbit coupling. The plasma frequency is Drude's, unscreened. All electrons are taken to have one mean free path λ, which isn't calculated. Correlations that make electrons heavier are left out."], "structure": {"cell": {"a": 6.447, "c": 6.194}, "sites": [["La", "2c", "1/3", "2/3", 0.25], ["Zr", "2a", 0, 0, 0], ["Ge", "6h", 0.797, 0.594, 0.25]], "relaxed_in": "r²SCAN", "starting_structure": "a calculated one from the Alexandria database"}, "values": {"plasma_frequency_eV": 3.12, "rms_fermi_velocity_1e5_m_per_s": 5.87, "resistivity_times_mean_free_path_1e-16_ohm_m2": 31.4, "lowest_plasma_frequency_eV": 3.1, "highest_plasma_frequency_eV": 3.13, "resistivity_times_mean_free_path_along_best_axis_1e-16_ohm_m2": 29.9, "resistivity_times_mean_free_path_along_worst_axis_1e-16_ohm_m2": 32.3}, "ground_state": {"method": "r²SCAN", "program": "dft", "energy_above_hull_meV_per_atom": 2, "magnetic_order": "none"}, "notes_on_the_results": {"notes": ["The plasma frequency is 3.13 eV in the ab plane and 3.10 along c, with a root mean square of 3.12. On their own k-mesh, these sums have 0.24 states per eV and atom at the Fermi level.", "The resistivity times λ is 32.3 × 10⁻¹⁶ Ω m² in the ab plane and 29.9 along c, with a harmonic mean of 31.4."]}, "run_times": {"this_property": ["r²SCAN single point with band energies (10 atoms, 252 k-points, bands at 40 k-points): 11 s on 4 vCPUs (AMD EPYC).", "r²SCAN single point with band energies, 11 runs (10 atoms, 252 k-points): from 10 s (bands at 84 k-points) to 48 s (bands at 1,694 k-points) on 16 vCPUs (AMD EPYC), summing to 4.0 min.", "BoltzTraP2, band interpolation and Boltzmann transport, 5 runs (10 atoms, 4 bands): from 4 s (40 irreducible k-points) to 14 s (1,280 irreducible k-points) on 4 vCPUs (Intel Xeon), summing to 32 s.", "BoltzTraP2, band interpolation and Boltzmann transport (10 atoms, 4 bands, 3,388 irreducible k-points): 68 s on 32 vCPUs (AMD EPYC).", "Together these used 1.7 vCPU-hours."]}}